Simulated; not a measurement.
{"formula": "Mg3TeSe2", "space_group": "Cc", "property": "surface energy and band edges", "of": {"face": "(0 1 0)", "termination": "MgTeSe, with Mg at 0.14 Å beneath it as cut"}, "method": {"name": "r²SCAN+rVV10 on a slab, with HSE06 for the band edges that are marked so", "program": "dft", "known_error": "In our tests on ten faces, ionisation energies were on average 0.4 eV off in HSE06 and 0.8 in r²SCAN, and up to 1.1 and 1.7 too low (MgO), and seven faces' affinities 0.3 and 0.4 eV off on average, and up to 0.9 and 1.2; the surface energy is untested."}, "notes": ["The cut breaks 3.8 Mg–Se (2.58 Å) and 3.8 Mg–Te (2.78 Å) bonds per nm², for the two new faces together.", "The slab is bare and stoichiometric. A learned potential (PET-OMat) chose its cut and starting positions, from which r²SCAN+rVV10 relaxed it, with its middle held. A reconstruction may have been missed.", "The remaining notes are on the crystal's structure and ground state.", "The gap in r²SCAN+rVV10 is typically 20 to 30% too narrow, by our tests.", "With spin–orbit coupling a gap in r²SCAN+rVV10 is usually too narrow, so it needn't be nearer the real one than the gap without."], "values": {"surface_energy_J_per_m2": 0.54, "ionisation_energy_eV": 6.35, "electron_affinity_eV": 3.4, "ionisation_energy_hse06_eV": 6.6, "electron_affinity_hse06_eV": 3.36, "gap_at_face_eV": 2.95, "tensile_surface_stress_averaged_over_directions_N_per_m": 0.3, "outer_atoms_move_out_from_slab_middle_A": {"Te": 0.26, "Se": 0.09, "Mg": -0.48}}, "structure": {"cell": {"a": 7.461, "b": 12.939, "c": 7.452, "beta": 109.3}, "sites": [["Mg", "4a", 0, 0.0824, 0], ["Mg", "4a", 0.0262, 0.239, 0.5018], ["Mg", "4a", 0.031, 0.4057, 0.0222], ["Te", "4a", 0.3934, 0.086, 0.1308], ["Se", "4a", 0.3928, 0.2544, 0.6339], ["Se", "4a", 0.3947, 0.4175, 0.1332]], "relaxed_in": "r²SCAN+rVV10", "starting_structure": "a calculated one from the Alexandria database", "slab": {"atoms": 36, "thickness_A": 19.4, "surface_cell": {"a": 7.45, "b": 7.46, "gamma": 109.3}}}, "ground_state": {"method": "r²SCAN+rVV10", "program": "dft", "energy_above_hull_meV_per_atom": 27, "magnetic_order": "none"}, "notes_on_the_results": {"notes": ["The values leave out spin–orbit coupling, which takes the crystal's gap from 2.95 to 2.82 eV, and can move both band edges."]}, "run_times": {"this_property": ["The learned potential PET-OMat, first guess at the structure, which DFT may not use (12 atoms): 10 s on 4 vCPUs (Intel Xeon).", "The learned potential PET-OMat, screening and relaxations of candidate slabs, 3 runs (at most 128 atoms): from 90 s (1 face) to 7.1 min (14 faces) on 16 vCPUs, summing to 10 min.", "r²SCAN+rVV10 relaxation in a fixed cell, 2 runs (cell with vacuum, 4 steps): 16 s (24 atoms, 9 k-points) and 51 s (60 atoms, 4 k-points) on 16 vCPUs (AMD EPYC).", "r²SCAN+rVV10 relaxation in a fixed cell (36 atoms, 9 k-points, cell with vacuum, 5 steps): 5 s on one H100 GPU.", "r²SCAN+rVV10 single point (24 atoms, 9 k-points, cell with vacuum): 3 s on one H100 GPU.", "r²SCAN+rVV10 single point, 4 runs: from 6 s (12 atoms, 36 k-points) to 2.7 min (96 atoms, 3 k-points, cell with vacuum) on 16 vCPUs (AMD EPYC), summing to 4.2 min.", "r²SCAN+rVV10 single point, 4 runs: from 14 s (12 atoms, 48 k-points) to 48 s (36 atoms, 9 k-points, cell with vacuum) on 4 vCPUs, summing to 1.9 min.", "r²SCAN+rVV10 single point with band energies, 3 runs (cell with vacuum): from 42 s (36 atoms, 9 k-points, bands at 20 k-points) to 4.5 min (96 atoms, 4 k-points, bands at 12 k-points) on 16 vCPUs (AMD EPYC), summing to 8.2 min.", "HSE06 single point with band energies (12 atoms, 3×3×3 k-mesh, bands at 2 k-points): 57 s on 16 vCPUs (Intel Xeon).", "r²SCAN+rVV10 single point with band energies (12 atoms, 3×3×3 k-mesh, bands at 1 k-point): 11 s on 4 vCPUs (AMD EPYC).", "HSE06 single point (24 atoms, 4 k-points, cell with vacuum): 2.8 min on 16 vCPUs (AMD EPYC).", "r²SCAN+rVV10 relaxation in a fixed cell, 3 runs (cell with vacuum, 4 steps): from 48 s (60 atoms, 3 k-points) to 1.7 min (96 atoms, 4 k-points) on 16 vCPUs (AMD EPYC), summing to 4.1 min.", "r²SCAN+rVV10 single point, 5 runs (cell with vacuum): from 14 s (60 atoms, 1 k-point) to 64 s (96 atoms, 4 k-points) on 16 vCPUs (AMD EPYC), summing to 2.9 min.", "HSE06 single point, 2 runs (60 atoms, cell with vacuum): 70 s (1 k-point) and 2.5 min (2 k-points) on 16 vCPUs (AMD EPYC).", "Together these used 10 vCPU-hours and 8 s of an H100.", "These runs were for 3 cuts of its faces together."]}}